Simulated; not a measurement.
{"formula": "Ta2O5", "space_group": "C2/m", "property": "point defect", "of": {"defect": "Ta vacancy"}, "method": {"name": "r²SCAN supercell at one k-point, searched from several starting structures in PBEsol, corrected for its size, and set against HSE06's band edges", "program": "VASP 6.6.1, with our DFT code for the band edges and the permittivity, and pydefect 0.10.1 for the correction", "known_error": "This sort of defect wasn't checked systematically, but donors' levels deeper than 0.1 eV were 0.4 eV from measured ones on average, and anion vacancies' 0.6 eV; formation energies were 0.5 eV off for Schottky and Frenkel pairs, nearly all in halides, and a like calculation of neutral oxygen vacancies was 0.8 eV off."}, "notes": ["Charges from +3 to −5 were calculated, in a supercell of 63 atoms whose images lie 9.5 Å apart. There, at one mean-value k-point, away from Γ, VASP relaxed 66 defect structures with PBEsol, and then, with r²SCAN, the best at each charge that the defect held. A relaxation stops, often at its first step in the second functional, once it is predicted to gain under 4 meV more in the first or 8 meV in the second, and that gain is counted. One that runs out of steps may have up to 50 meV left. The size correction (after Kumagai and Oba) uses a static permittivity of 25 to 49 by axis.", "The band edges are HSE06's, by our DFT code, 3.8 eV apart. Aligned by the mean electrostatic potential, HSE06's valence-band top lies 0.71 eV below r²SCAN's, and its conduction-band bottom 0.27 eV above r²SCAN's, whose gap is 2.81 eV with the supercell's settings. These values leave out spin–orbit coupling, which narrows the ground state's gap by 0.03 eV. Unless it is said below, a deep level stays put while those edges move, so its depth changes by that edge's shift.", "Only the nearest neighbours are listed, so longer bonds may be left out.", "The remaining notes are on the crystal's structure and ground state.", "The gap in r²SCAN is typically 20 to 30% too narrow, by our tests."], "caution": "Some of these results are doubtful; see the notes after them.", "structure": {"cell": {"a": 12.996, "b": 3.836, "c": 3.879, "beta": 90.36}, "sites": [["Ta", "4i", 0.1459, 0, 0.0296], ["O", "2a", 0, 0, 0], ["O", "4i", 0.1491, 0, 0.5081], ["O", "4i", 0.3148, 0, 0.9983]], "relaxed_in": "r²SCAN", "starting_structure": "a calculated one from the Open Quantum Materials Database"}, "values": {"stable_charges": null, "transition_levels": null, "formation_energy_with_fermi_level_at_valence_band_top_eV": null, "formation_energy_with_fermi_level_in_mid_gap_eV": null}, "ground_state": {"method": "r²SCAN", "program": "our DFT code", "energy_above_hull_meV_per_atom": 14, "magnetic_order": "none"}, "notes_on_the_results": {"notes": ["The defect's levels aren't settled, since the perfect crystal itself gains by the distortion that the defect sets off.", "What follows is what came out all the same, and none of it is settled. Started from the distortion around one of the defect's states, the perfect supercell falls by 0.30 eV in PBEsol, and each state's energy may hold a gain of that kind. As the Fermi level rises through the gap, the defect's charge goes from +3 to +2, then 0, then −2, then −3, then −5. (+3/+2) lies 0.44 eV above the valence-band top and 3.35 eV below the conduction-band bottom. (+2/0) lies 0.88 eV above the valence-band top and 2.91 eV below the conduction-band bottom. It takes more than one electron at once (negative U), and there the charge +1 lies 0.56 eV higher. (0/−2) lies 1.39 eV above the valence-band top and 2.40 eV below the conduction-band bottom. It takes more than one electron at once, but there the charge −1 lies 0.09 eV higher, so near that a negative U isn't shown. (−2/−3) lies 2.18 eV above the valence-band top and 1.62 eV below the conduction-band bottom. (−3/−5) lies 2.41 eV above the valence-band top and 1.38 eV below the conduction-band bottom. It takes more than one electron at once (negative U), and there the charge −4 lies 0.77 eV higher with its hole self-trapped (and its self-interaction taken out).", "At a charge of −5, its 6 nearest O (at first 1.86 to 2.20 Å away) move by up to 0.6 Å outwards. At a charge of −3, one O atom nearby moves 2.9 Å, into the empty site, and then has 1 O at 1.50 Å. At a charge of −2, with one unpaired electron and 93% of the atoms' spin on two O, one O atom nearby moves 2.7 Å, into the empty site, and then has 1 O at 1.34 Å. At a charge of 0, with one unpaired electron and 77% of the atoms' spin on two O, one O atom nearby moves 3.5 Å, into the empty site, and then has 2 O at 1.37 Å. At a charge of +2, with one unpaired electron and 89% of the atoms' spin on three O, one O atom nearby moves 3.1 Å, into the empty site, and then has 2 O at 1.32 to 1.54 Å, and 4 atoms have between them formed 3 O–O bonds of 1.32 to 1.54 Å.", "Formation energy, not settled: 4.86 eV with the Fermi level in mid-gap (3.65 eV at the valence-band top and −3.32 eV at the conduction-band bottom), under the conditions of growth that favour the defect most, with a chemical potential, counted from the element at 0 K, of −8.02 eV for Ta, in equilibrium with O₂ gas at 1000 K and 1 bar. Under the conditions that favour it least, it costs 7.86 eV more. Where the energy is below zero, the defect would form until it had moved the Fermi level.", "At a charge of −3 the defect can capture a hole from the valence-band top, which frees 2.18 eV. Its luminescence isn't settled, since its levels aren't, so these numbers are only for information. The atoms then move, by 3.1 amu^½ Å in mass-weighted distance, and give 1.34 eV to phonons, so the emission peaks at 0.84 eV. Of that relaxation, 0.30 eV is the correction for the cell's size, mostly for the ions' polarisation beyond it. The motion and its forces are only those within the cell. By the forces that set off that motion, the phonons' mean energy is 47 meV, and so the Huang–Rhys factor is 28. That makes the band 0.59 eV wide at half its height in the cold, and 0.69 eV at 300 K. The two states' parabolas cross 0.13 eV up, which is the classical barrier to capture without light. Any error in HSE06's gap passes into these energies.", "At a charge of −3 or above, the vacancy's holes can bond the anions around it in many ways. So further starting structures brought those anions together, or moved one towards the empty site. The most promising new structures, if any, were also relaxed in r²SCAN, and count where it finds them clearly lower. A still lower one isn't ruled out. At a charge of −5 the correction for the cell's size is 1.9 eV. It takes the charge as a point, and hasn't been tested here at so high a charge, so what rests on that state is less sure than usual.", "The remaining notes are on the crystal's structure and ground state.", "The crystal lies 14 meV per atom above another structure of this formula, one built by analogy with a form of Nb₂O₅, in space group C2/c."]}, "run_times": {"this_property": ["Our DFT code, r²SCAN single point (7 atoms, 100 k-points): 6 s on 4 vCPUs (AMD EPYC).", "Our DFT code, HSE06 single point with band energies (7 atoms, 100 k-points, bands at 4 k-points): 72 s on 16 vCPUs (Intel Xeon).", "Our DFT code, r²SCAN single point with band energies (7 atoms, 243 k-points, bands at 4 k-points): 6 s on 4 vCPUs (AMD EPYC).", "Our DFT code, r²SCAN DFPT Γ-point phonons, permittivity and Born charges with their ground state (7 atoms, 100 k-points, further k-points of its own for the field's response): 16 s on 16 vCPUs (AMD EPYC).", "pydefect, finite-size charge corrections, 92 runs: 2 to 7 s each on 4 vCPUs, summing to 4.3 min.", "Its runs, timed or not, include those on the perfect crystal, and any on an element, but not those behind its hull of competing phases."]}}